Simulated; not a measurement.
{"film": "amorphous InGaZnO₄ (cooled at 270 K/ps)", "defect": "an added O₂ molecule", "series": "O₂ molecules in amorphous InGaZnO₄ (cooled at 270 K/ps), from site to site", "method": "Plane-wave PAW DFT in our DFT code, at the one k-point (¼, ¼, ¼) and at the film's own fixed lattice. r²SCAN found the structures, with the middle of a smooth cutoff at 330 eV in the searches and then at 540 eV. HSE06, DD-PBE0 and HISS are single points at those structures, at 510 eV. DD-PBE0 has 1/ε∞ = 0.279 of exact exchange, by the film's calculated ε∞, and HISS is a double range-separated hybrid. An even number of electrons was relaxed without spin, and then tested for a lower magnetic state in r²SCAN, but not in the hybrids. \"HSE06, relaxed\" is no single point, but has each structure converged again in HSE06. At each charge DFT relaxed starting structures about the site. Where a first round of those gave a form of the wanted sort, with an even number of electrons, a learned potential proposed more. The lowest form of that sort was taken, which needn't be the lowest in the cell. Where hops were searched, it then settled, step by step, into any lower minimum that it reaches with its charge kept, either over less than 0.2 eV or, if that minimum is no hop away, by a way no higher than its lowest hop. The film wasn't annealed about it. The two added O stay bonded: as a molecule at 0, a superoxide at −1 and a peroxide at −2. Unlike other even forms, the molecule was relaxed with spin, as a triplet, and has to keep at least 1.4 of its spin of 2 on its own atoms. Two separate added O may lie lower, and so may the charge −4, as two oxide ions. The first starts lay within about 3.5 Å of the chosen O, and were followed wherever they relaxed to. No dispersion correction was added, which would lower a molecule's energy in the film. Its turning and rattling are treated as harmonic vibrations, which is crude in a wide void. A formation energy has the Fermi level at the same method's conduction edge, counts O from ½O₂ at rest, and has Kumagai and Oba's correction for a charge's images. A level (q/q′) is the Fermi level at which those charges' lowest forms tie. Unless they say otherwise, levels are counted from the same method's conduction edge in the perfect cell, with its atoms at rest, so a positive one is in the band. The valence edge is that cell's highest filled level, and a level under it means that the holes would rather be in the band. Two charges' forms may lie at different places, and what is calculated from both then includes the energy of that move. The edges are from a 2×2×2 mesh through Γ. Electrons that spread over more than a quarter of the atoms are the band's, and give no value. Atoms' charges and spins, lengths and harmonic wavenumbers are r²SCAN's, the last with all but the defect's own atoms held. A free energy adds the ideal gases, those atoms' modes and an O₂'s spin states, less the chosen O's three modes for each O of the film that those atoms include or replace, and no other change in the film's vibrations or edges. To see whether the glass itself had relaxed, each of r²SCAN's forms was undone and relaxed, which can miss a gain. A form one hop away wasn't, and may include one. It's the end of a hop that was recorded, and others may end lower. In, Ga and Zn count as bonded to O, F or N within 2.65, 2.35 and 2.5 Å, and to Cl within 0.35 more. Two anions are bonded within 2.1 Å, or 2.3 with Cl. A metal's count of O leaves out an added O₂. Its bond to O is broken or made if it passes that length by 0.15 Å on both sides. Coordinates are in Å from the middle of the defect's anions, or from the O that has most of a lone hole, as are a form's distances to the chosen site and to other forms. The film's change leaves out any atom that is added or taken out, with its bonds.", "film's_making": "The film is modelled by 8 cubic, periodic and stoichiometric cells of 168 atoms, with no surface and no hydrogen of their own. A learned potential cooled each from a melt, at 270 K/ps from 1,900 to 700 K, at no pressure. r²SCAN relaxed the cells to zero pressure, though a cube keeps a shear stress of about 1 GPa, and aged them: it put a vacancy (neutral, and +2) or a proton at each O, or a hydride beside each metal atom, relaxed, undid that and relaxed again, and kept any form that was over 0.04 eV lower with no O–O or metal–metal bond. A wider search can still find lower ones. A sputtered or ALD film isn't made so, and its structure may differ.", "known_errors": "At 30 sites of ten such defects in three compositions, r²SCAN's search was repeated with up to twice the starts and other random shakes. Of their 55 forms, 51 kept their energy within 0.05 eV. The other four differed by 0.3 to 0.5 eV (20 to 35% of r²SCAN's mean gap), two each way, so a search can miss a lower form. In cells four times as large, relaxed again in r²SCAN at the lower cutoff and with no new search, 55 formation energies moved by 0.13 eV, and 39 levels by 0.12 (root mean squares; both about 9% of that gap). Those of charged added O, of two holes and of two trapped electrons moved by up to 0.5. At the same structures, 16 r²SCAN levels differed in VASP by 0.04 eV, and 47 formation energies by 0.08 (root mean squares; 3 and 6% of that gap). From each method's conduction edge, 27 two-electron levels of added O, and of N, F or Cl in an O's place, lay on average 0.60 eV higher in r²SCAN than in the RPA with G₀W₀'s edge, and 0.42 higher in HSE06 (20 and 14% of G₀W₀'s gap). DD-PBE0's and HISS's differed from the RPA's by 2 and 4% of it (root mean squares).", "lab_check": "No energy or level of this defect in an amorphous film was compared with a measurement, so those and their trends with composition are unchecked. We found no sound measured energy of a peroxide of In, Ga or Zn. In crystals, the enthalpies of making Li₂O₂, SrO₂ and BaO₂ from their metals' oxides and O₂ were compared with measured ones, at 298 K and with r²SCAN's harmonic modes. HSE06's were too high by 0.29 eV for each added O (a root mean square; 49% of their size), which misses our bar of 0.2 eV, DD-PBE0's by 49%, HISS's by 41% and r²SCAN's by 27%. HSE06's changes between metals were off by 17% of the measured changes, within our bar of 50%. HSE06's gap of amorphous InGaZnO₄ is 21% under measured ones, and DD-PBE0's and HISS's are 8 to 9% over.", "cell": {"atoms": "In24 Ga24 Zn24 O96", "side_Å": 12.9, "film's_density_g/cm³": 5.75}, "site": "cell 7, site 122, an O that was chosen beside its cell's widest void", "cell's_gap_eV": {"r²SCAN": 1.48, "HSE06": 2.6, "DD-PBE0": 3.58, "HISS": 3.5, "HSE06, relaxed": 2.66}, "calculated_static_permittivity_in_the_correction": 12.3, "charges": [{"charge": "0", "starting_structures": "28", "it_is": "a triplet O₂ molecule", "bonds": ["O–O at 1.208 Å"], "its_anions": [{"atom": "O", "its_metals_(and_how_many_O_each_has)": "none", "Bader_charge_e": -0.13, "spin": 0.86}, {"atom": "O", "its_metals_(and_how_many_O_each_has)": "none", "Bader_charge_e": 0.03, "spin": 0.99}], "from_the_chosen_site_Å": 2.53, "film's_change": {"furthest_move": "In by 0.52 Å", "move_over_0.5_Å": "1 In", "bonds_broken": "1 In–O", "bonds_made": "1 In–O"}, "atoms_within_3.5_Å_xyz": "O 0.18 -0.40 0.41; O -0.18 0.40 -0.41; O 2.44 -0.16 -1.10; O -0.47 -2.23 -1.49; Ga -1.16 -2.57 0.17; O -2.08 1.66 0.96; O 1.35 1.57 1.96; O -2.43 -1.45 0.80; Zn -0.48 2.18 1.93; Zn 2.86 0.66 0.62; Ga -2.41 0.06 1.80; O 0.45 1.37 -2.75; O -1.01 0.40 3.02; In 1.01 -0.18 3.11; O 2.64 -0.88 2.00", "its_own_atoms'_wavenumbers_cm⁻¹": [1558, 225, 198, 158, 132, 92], "formation_energy_eV": {"r²SCAN": 0.48, "HSE06": 0.87, "DD-PBE0": 0.83, "HISS": 0.73, "HSE06, relaxed": 0.86}, "to_add_for_a_free_energy_eV": {"against": "0.2 bar of O₂", "100 °C": 0.64, "250 °C": 0.87}}, {"charge": "−1", "starting_structures": "14, of which 1 shared their charge with a band, or had another spin on the molecule", "it_is": "a superoxide ion", "bonds": ["O–O at 1.326 Å"], "its_anions": [{"atom": "O", "its_metals_(and_how_many_O_each_has)": "Ga at 2.14 Å (4 O), In at 2.47 Å (5 O)", "Bader_charge_e": -0.5, "spin": 0.37}, {"atom": "O", "its_metals_(and_how_many_O_each_has)": "In at 2.51 Å (4 O)", "Bader_charge_e": -0.3, "spin": 0.56}], "from_the_chosen_site_Å": 2.66, "film's_change": {"furthest_move": "O by 0.68 Å", "move_over_0.5_Å": "1 O", "bonds_broken": "1 In–O", "bonds_made": "1 Zn–O"}, "atoms_within_3.5_Å_xyz": "O 0.07 -0.43 0.50; O -0.07 0.43 -0.50; Ga -1.03 -2.23 0.13; O -0.40 -2.16 -1.60; O 2.42 0.10 -1.37; O -2.46 -1.18 0.61; In -0.63 -0.52 -2.76; O 1.35 1.90 1.71; Ga -2.38 0.33 1.61; In 0.93 0.10 2.76; O -2.08 1.96 0.77; Zn 2.79 0.95 0.37; Zn -0.50 2.45 1.79; O -1.06 0.75 2.90; O 2.67 -0.59 1.76; O 0.34 -3.34 0.70; O 0.41 1.38 -3.14", "its_own_atoms'_wavenumbers_cm⁻¹": [1166, 436, 275, 243, 202, 152], "highest_filled_Kohn–Sham_level,_where_it's_over_the_valence_edge_and_lies_at_the_defect,_from_the_conduction_edge_eV": {"r²SCAN": -0.76, "HSE06": -1.95, "DD-PBE0": -2.95, "HISS": -3.02, "HSE06, relaxed": -1.79}, "formation_energy_eV": {"r²SCAN": 0.08, "HSE06": 0.26, "DD-PBE0": -0.19, "HISS": -0.35, "HSE06, relaxed": 0.22}, "of_which_the_images'_correction_in_r²SCAN_eV": 0.1, "to_add_for_a_free_energy_eV": {"against": "0.2 bar of O₂", "100 °C": 0.71}}, {"charge": "−2", "starting_structures": "40", "it_is": "a peroxide ion", "bonds": ["O–O at 1.514 Å"], "its_anions": [{"atom": "O", "its_metals_(and_how_many_O_each_has)": "Zn at 2.06 Å (4 O), In at 2.17 Å (3 O), Zn at 2.45 Å (4 O)", "Bader_charge_e": -0.71}, {"atom": "O", "its_metals_(and_how_many_O_each_has)": "Zn at 1.99 Å (4 O), Ga at 2.06 Å (4 O)", "Bader_charge_e": -0.72}], "from_the_chosen_site_Å": 3.84, "film's_change": {"furthest_move": "O by 1.67 Å", "move_over_0.5_Å": "4 O", "bonds_broken": "1 In–O and 1 Zn–O", "bonds_made": "1 In–O, 1 Ga–O and 1 Zn–O"}, "its_own_atoms'_wavenumbers_cm⁻¹": [822, 429, 394, 388, 330, 183], "highest_filled_Kohn–Sham_level,_where_it's_over_the_valence_edge_and_lies_at_the_defect,_from_the_conduction_edge_eV": {"r²SCAN": -0.71, "HSE06": -1.87, "DD-PBE0": -2.87, "HISS": -2.86}, "formation_energy_eV": {"r²SCAN": -0.17, "HSE06": -0.14, "DD-PBE0": -0.98, "HISS": -1.05}, "of_which_the_images'_correction_in_r²SCAN_eV": 0.39, "to_add_for_a_free_energy_eV": {"against": "0.2 bar of O₂", "100 °C": 0.76}}], "between_the_charges'_forms_in_r²SCAN_Å": {"0 and −1": 0.4, "0 and −2": 3.4, "−1 and −2": 3.3}, "levels_from_the_conduction_edge_eV": {"(0/−2)": {"r²SCAN": -0.32, "HSE06": -0.5, "DD-PBE0": -0.91, "HISS": -0.89}, "(0/−1)": {"r²SCAN": -0.4, "HSE06": -0.6, "DD-PBE0": -1.02, "HISS": -1.08, "HSE06, relaxed": -0.64}, "(−1/−2)": {"r²SCAN": -0.25, "HSE06": -0.4, "DD-PBE0": -0.79, "HISS": -0.7}}, "correlation_energy_U,_the_second_electron's_level_less_the_first's_eV": {"r²SCAN": 0.15, "HSE06": 0.2, "DD-PBE0": 0.23, "HISS": 0.38}, "stablest_of_these_charges_at_the_conduction_edge,_before_any_hop": {"r²SCAN": "−2", "HSE06": "−2", "DD-PBE0": "−2", "HISS": "−2"}, "those_methods_agree_on_it": true, "notes": ["At charge −1, the film doesn't go back once the defect is undone, but in r²SCAN stays 0.07 eV over where it began.", "At charge −2, relaxing in HSE06 led to another structure, with a move of 0.7 Å, so that has no value.", "At charge −2, the film doesn't go back once the defect is undone, but in r²SCAN stays 0.07 eV over where it began."], "note_on_the_runs": "A run of rough relaxations has up to four, with the time of all and the steps of the longest.", "run_times": ["rough r²SCAN relaxations of a search, in our DFT code, 8 runs (168 to 170 atoms): 44 to 1,941 s each on 8 vCPUs (AMD EPYC, Intel Xeon).", "rough r²SCAN relaxations of a search, in our DFT code, 29 runs (168 to 170 atoms): 83 to 1,822 s each on 4 vCPUs (AMD EPYC, Intel Xeon).", "relaxations with a learned potential, and not DFT, 2 runs (170 atoms): 5 to 7 s each on one shared H100.", "r²SCAN relaxation and single point, in our DFT code (170 atoms): 730 s on 16 vCPUs (Intel Xeon).", "single points in HSE06, DD-PBE0, HISS, with the search for lower states, in our DFT code, 3 runs (170 atoms): 41 to 230 s each on one H100.", "HSE06 relaxation and single point, in our DFT code, 3 runs (170 atoms): 36 to 114 s each on one H100.", "r²SCAN force constants by finite differences, in our DFT code, 4 runs (168 to 170 atoms): 447 to 826 s each on 8 vCPUs (AMD EPYC, Intel Xeon).", "r²SCAN relaxation and single point, in our DFT code, 4 runs (168 to 170 atoms): 488 to 1,240 s each on 8 vCPUs (Intel Xeon).", "the molecule O₂ in each method, in our DFT code (2 atoms): 69 s on one H200.", "r²SCAN relaxation and single point, in our DFT code (168 atoms): 13 s on one H200.", "single points in HSE06, DD-PBE0, HISS, with the search for lower states, in our DFT code (168 atoms): 37 s on one H200.", "HSE06 relaxation and single point, in our DFT code (168 atoms): 21 s on one H200.", "single points in r²SCAN, HSE06, DD-PBE0, HISS, with the search for lower states, in our DFT code (168 atoms): 123 s on one H200.", "single points in HSE06, with the search for lower states, in our DFT code (168 atoms): 37 s on one H200."]}